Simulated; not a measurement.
{"formula": "Mg4HgS5", "space_group": "R3m", "property": "point defect", "of": {"defect": "interstitial Mg"}, "method": {"name": "HSE06 supercell at one k-point, with the atoms held where r²SCAN left them after a search in PBEsol, and corrected for its size", "program": "VASP 6.6.1, with our DFT code for the band gap and the permittivities, and pydefect 0.10.1 for the correction"}, "notes": ["Charges from +2 to 0 were calculated, in a supercell of 70 atoms whose images lie 10.7 Å apart. There, at one mean-value k-point, away from Γ, VASP relaxed seven defect structures with PBEsol, and then, with r²SCAN, the best at each charge that the defect held. A relaxation stops, often at its first step in the second functional, once it is predicted to gain under 4 meV more in the first or 8 meV in the second, and that gain is counted. One that runs out of steps may have up to 50 meV left. The size correction (after Kumagai and Oba) uses a static permittivity of 7.3 to 8.7 by axis.", "Only its likeliest places were calculated, so a lower one may have been missed. Only the nearest neighbours are listed, so longer bonds may be left out.", "The remaining notes are on the crystal's structure and ground state.", "The gap in r²SCAN is typically 20 to 30% too narrow, by our tests."], "caution": "Some of these results are doubtful; see the notes after them.", "values": {"host_band_gap_eV": 2.28, "stable_charges": null, "transition_levels": [{"charges": "+2/0", "above_valence_band_eV": null, "below_conduction_band_eV": null}]}, "structure": {"cell": {"a": 4.044, "c": 49.432}, "sites": [["Mg", "3a", 0, 0, 0], ["Mg", "3a", 0, 0, 0.1969], ["Mg", "3a", 0, 0, 0.3988], ["Mg", "3a", 0, 0, 0.7978], ["Hg", "3a", 0, 0, 0.597], ["S", "3a", 0, 0, 0.1472], ["S", "3a", 0, 0, 0.3492], ["S", "3a", 0, 0, 0.5454], ["S", "3a", 0, 0, 0.7482], ["S", "3a", 0, 0, 0.9505]], "relaxed_in": "r²SCAN", "starting_structure": "a calculated one from the Alexandria database"}, "ground_state": {"method": "r²SCAN", "program": "our DFT code", "energy_above_hull_meV_per_atom": 38, "magnetic_order": "none"}, "notes_on_the_results": {"notes": ["VASP then ran HSE06 on three of the defect's structures and on the perfect cell, with the atoms held. Those are the states that were stable in r²SCAN or might become so, and the hybrid hasn't tested any other charge. The valence-band top is the perfect cell's highest level, moved by r²SCAN's step from its k-point to the true top, and the gap of 2.3 eV is HSE06's by our DFT code. These values leave out spin–orbit coupling, which narrows the ground state's gap by 0.03 eV.", "As the Fermi level rises through the gap, the defect's charge seems to go from +2 to 0. (+2/0) isn't settled: at a charge of +1, the study in r²SCAN, with self-interaction taken out, traps its electron, and the hybrid binds it less than that study does, and by under 0.6 eV if at all, on a structure from that study. Whatever that state's energy, the charges +2 and 0 cross 2.04 eV above the valence-band top and 0.24 eV below the conduction-band bottom. The charge of 0 may not be stable at all, since the state at a charge of +1 may lie lower. No negative state was found to be stable in the gap.", "Counting from the valence-band top, the study from r²SCAN's energies, in the same gap, has (+2/+1) at 1.58 eV; (+1/0) unsettled at 2.22 eV. That study's energy at a charge of +1 isn't plain r²SCAN's, whose self-interaction tends to spread a carrier. The trapped electron's energy is taken from its orbital, as calculated in the same structure without that carrier. Not all of that study's levels are settled.", "At a charge of +2, it has 4 S at 2.39 to 2.47 Å. At a charge of 0, it has 4 S at 2.43 to 2.61 Å and 1 Hg at 2.64 Å, and 2 Hg atoms have moved 0.9 to 1.0 Å off their sites.", "With self-interaction taken out, the study in r²SCAN traps an electron 0.70 eV from the conduction-band bottom, at a charge of +1. Methods can differ by half an eV or more on such a carrier, even on one structure.", "No run was made at a negative charge, since the search stops where PBEsol shows no level of the defect's own for more electrons, so such a state isn't ruled out.", "These further numbers aren't settled. A state at a charge of +1 isn't counted, since a carrier is bound less than in r²SCAN with its self-interaction taken out. If it is counted, then by HSE06's own states, at +2, +1 and 0, the metastable (+2/+1) lies 0.17 eV below the conduction-band bottom."], "on_the_method": {"known_error": "This sort of defect wasn't checked systematically, but donors' levels deeper than 0.1 eV were 0.3 eV from measured ones on average, and anion vacancies' 0.5 eV."}}, "run_times": {"this_property": ["Our DFT code, r²SCAN single point (10 atoms, 49 k-points): 8 s on 4 vCPUs (AMD EPYC).", "Our DFT code, HSE06 single point (10 atoms, 49 k-points): 19 s on 16 vCPUs (Intel Xeon).", "Our DFT code, r²SCAN single point with band energies (10 atoms, 100 k-points, bands at 4 k-points): 6 s on 4 vCPUs (AMD EPYC).", "Our DFT code, r²SCAN DFPT Γ-point phonons, permittivity and Born charges with their ground state (10 atoms, 100 k-points, further k-points of its own for the field's response): 55 s on 16 vCPUs (AMD EPYC).", "pydefect, finite-size charge corrections, 12 runs: 2 to 8 s each on 4 vCPUs, summing to 36 s.", "Its runs, timed or not, include those on the perfect crystal, and the semilocal search for the defect's structures."]}}